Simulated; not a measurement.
{"formula": "Sc6C2O3N", "space_group": "C2/m", "property": "Bader charges", "method": {"name": "r²SCAN, with Bader's analysis of the density", "program": "our DFT code", "known_error": "In our tests on over 100 crystals, our DFT code's and VASP's mean charges of an element differed by 0.01 e in the median, and by about 0.3 e at most, in perchlorates, where our DFT code's match a calculation with all the electrons."}, "notes": ["A Bader charge is not an oxidation state: in a salt it's usually smaller, and in an alloy it also counts how the atoms share the space.", "Our own script averages the atoms' charges, and gives any maximum of the density on a bond between two like atoms of a non-metal or metalloid to those atoms.", "Electrons between the atoms, as in an electride, count as an atom's unless the density has a maximum there."], "structure": {"cell": {"a": 5.553, "b": 9.621, "c": 5.554, "beta": 109.44}, "sites": [["Sc", "4i", 0.2462, 0, 0.2391], ["Sc", "8j", 0.2465, 0.3333, 0.2397], ["C", "4g", 0, 0.1668, 0], ["O", "2c", 0, 0, 0.5], ["O", "4h", 0, 0.3341, 0.5], ["N", "2b", 0, 0.5, 0]], "relaxed_in": "r²SCAN", "starting_structure": "a calculated one from the Alexandria database"}, "values": {"mean_charges_e": {"Sc": 1.8, "C": -2.17, "O": -1.51, "N": -1.92}, "mean_basin_volumes_Å3": {"Sc": 9.1, "C": 15.7, "O": 13.2, "N": 14.1}}, "ground_state": {"method": "r²SCAN", "program": "our DFT code", "energy_above_hull_meV_per_atom": 0, "magnetic_order": "none"}, "run_times": {"this_property": ["Our DFT code, r²SCAN single point with Bader charges (12 atoms, 600 k-points): 9 s on 16 vCPUs (AMD EPYC)."]}}